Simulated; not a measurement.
{"formula": "Na2Li2SrBi2", "space_group": "R-3m", "property": "band gap", "method": {"name": "HSE06, without phonons or spin–orbit coupling, but for the values that name the coupling", "program": "dft", "known_error": "In our tests on 56 compounds of Tl, Pb or Bi, HSE06 without spin–orbit coupling missed the measured gap by 0.5 eV on average, and was usually too wide."}, "notes": ["The change that spin–orbit coupling makes to the gap is from HSE06 made self-consistent with it.", "The gap with the coupling is the one to compare with measurement.", "In our tests on 16 gaps under 4 eV, HSE06 with the coupling was 0.2 eV narrower than measured on average, and it can be 1 eV narrower in an ionic crystal.", "The remaining notes are on the crystal's structure and ground state.", "The ground state's two gaps alone don't show whether spin–orbit coupling has inverted the bands."], "caution": "Some of these results are doubtful; see the notes after them.", "structure": {"cell": {"a": 4.953, "c": 27.357}, "sites": [["Na", "6c", 0, 0, 0.1357], ["Li", "6c", 0, 0, 0.4124], ["Sr", "3a", 0, 0, 0], ["Bi", "6c", 0, 0, 0.2566]], "relaxed_in": "r²SCAN+rVV10", "starting_structure": "a calculated one from the Alexandria database"}, "values": {"band_gap_eV": 0.87, "gap_type": "direct", "valence_top_at": "Γ", "conduction_bottom_at": "Γ", "least_direct_gap_eV": 0.87, "band_gap_with_spin_orbit_eV": 0.27, "least_direct_gap_with_spin_orbit_eV": 0.27}, "ground_state": {"method": "r²SCAN+rVV10", "program": "dft", "energy_above_hull_meV_per_atom": 9, "band_gap_eV": 0.87, "band_gap_with_spin_orbit_eV": 0.34, "magnetic_order": "none"}, "notes_on_the_results": {"notes": ["In so narrow a gap the coupling may have inverted the bands, which this calculation doesn't check."]}, "run_times": {"this_property": ["HSE06 single point with band energies (7 atoms, 100 k-points, bands at 1 k-point): 11 s on 16 vCPUs (AMD EPYC).", "HSE06+SOC single point (7 atoms, 100 k-points): 42 s on 16 vCPUs (AMD EPYC).", "Together these used 14 vCPU-minutes."]}}